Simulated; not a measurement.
{"formula": "Tm2Ru2O7", "space_group": "Fd-3m", "property": "lattice thermal conductivity", "of": {"temperature_K": 600}, "method": {"name": "the phonons' Boltzmann equation with three-phonon, four-phonon and isotope scattering but none by spins, and wave-like tunnelling between branches, on forces from r²SCAN", "program": "Our DFT code, phono3py 4.13 and FourPhonon 1.3, with our own scripts for the force constants", "known_error": "In our test of r²SCAN near 300 K on 7 crystals with such strongly damped phonons, it was typically a factor of 1.4 from the measured value, and mostly too low. None of those was a metal or a magnet, or held hydrogen."}, "notes": ["The crystal is taken as perfectly ordered, and any mixing of its elements on one kind of site, as in a solid solution, would usually lower the conductivity, and greatly if their masses differ widely.", "The conductivity is a mean over directions, for the perfect lattice as it is at 0 K, whether or not that survives to this temperature.", "The force constants were fitted to the forces in 18 randomly displaced supercells, without the long-range forces of Born charges, for which the crystal's gap in r²SCAN is too narrow.", "The strongest bonds set the cubic forces' share, which says little of a loosely held atom.", "The carriers' medians are weighted by the heat that each mode carries, and that of the free path needn't be the product of the other two. These medians follow whichever modes still carry the heat, so more scattering can raise them.", "Branches are counted from the lowest at each wavevector.", "The phonons' mesh has 343 wavevectors, and a listed mode's share of the heat is that of all its equivalent wavevectors together. The modes nearest Γ also stand for the longer waves that the mesh misses, so their shares, and those of the lowest frequencies, depend on the mesh.", "Tunnelling between branches is in the conductivity, and is left out of the shares of the heat and of the medians.", "The 4f levels of Tm, which scatter phonons and hold heat in a real crystal, are left out.", "The heat capacity and the diffusivity too are the vibrations' alone.", "Wavevectors q are in the reciprocal axes of the conventional cell.", "Our tests of these vibrations against measurement had no crystal with a partly filled 4f shell in the core.", "The remaining notes are on the crystal's structure and ground state.", "Tm is calculated as trivalent, with its 4f electrons held in the core, so their moment and levels are left out. Its PAW file is pslibrary's, regenerated with an added f projector that was set by agreement with VASP.", "Tm's empty 4f level may really lie below the conduction band, and narrow the gap.", "r²SCAN can choose the wrong magnetic order, or give one to a crystal that really has none."], "caution": "Some of these results are doubtful; see the notes after them.", "structure": {"origin_choice": 2, "cell": {"a": 10.048}, "sites": [["Tm", "16c", 0, 0, 0], ["Ru", "16d", 0.5, 0.5, 0.5], ["O", "8a", 0.125, 0.125, 0.125], ["O", "48f", 0.4109, 0.125, 0.125]], "relaxed_in": "r²SCAN", "starting_structure": "a calculated one from the Materials Project"}, "values": {"conductivity_W_per_m_K": 2.4, "isotopically_pure_conductivity_W_per_m_K": 2.4, "conductivity_in_100_nm_grains_W_per_m_K": 1.9, "frequency_below_which_heat_is_carried_in_100_nm_grains_cm-1": {"50%": 58, "90%": 379}, "percent_of_heat_by_the_lowest_three_branches_in_100_nm_grains": 62, "lattice_thermal_diffusivity_mm2_per_s": 0.72, "isochoric_heat_capacity_MJ_per_m3_K": 3.34, "heat_carriers": {"median_free_path_nm": 33, "median_speed_km_per_s": 3.1, "median_lifetime_ps": 9.1, "percent_of_heat_capacity_that_carries_half_the_heat": 0.23}, "frequency_below_which_heat_is_carried_cm-1": {"50%": 51, "90%": 229}, "percent_of_heat_by_frequency_cm-1": {"0 to 50": 43, "50 to 100": 35, "100 to 150": 3, "150 to 200": 6, "200 to 250": 3, "250 to 300": 1, "300 to 350": 0, "350 to 400": 1, "400 to 450": 1, "450 to 500": 1, "over 500": 5}, "percent_of_heat_by_branch": {"1": 24, "2": 27, "3": 22, "4": 0, "5": 1, "6": 2, "7 to 66": 24}, "modes_that_carry_the_most_heat": [{"branch": 3, "at": "q = (1/7, 1/7, 1/7)", "equivalent_wavevectors": 8, "frequency_cm-1": 51, "speed_km_per_s": 5.8, "lifetime_ps": 11, "percent_of_heat": 13.3}, {"branch": 2, "at": "q = (1/7, 1/7, 1/7)", "equivalent_wavevectors": 8, "frequency_cm-1": 28, "speed_km_per_s": 3.2, "lifetime_ps": 29, "percent_of_heat": 11.5}, {"branch": 1, "at": "q = (1/7, 1/7, 1/7)", "equivalent_wavevectors": 8, "frequency_cm-1": 28, "speed_km_per_s": 3.2, "lifetime_ps": 29, "percent_of_heat": 11.5}, {"branch": 3, "at": "q = (2/7, 0, 0)", "equivalent_wavevectors": 6, "frequency_cm-1": 59, "speed_km_per_s": 5.5, "lifetime_ps": 10, "percent_of_heat": 8.1}, {"branch": 2, "at": "q = (2/7, 2/7, 0)", "equivalent_wavevectors": 12, "frequency_cm-1": 44, "speed_km_per_s": 2.8, "lifetime_ps": 14, "percent_of_heat": 4.8}, {"branch": 2, "at": "q = (3/7, 1/7, 1/7)", "equivalent_wavevectors": 24, "frequency_cm-1": 50, "speed_km_per_s": 2.7, "lifetime_ps": 6.8, "percent_of_heat": 3.9}, {"branch": 1, "at": "q = (3/7, 1/7, 1/7)", "equivalent_wavevectors": 24, "frequency_cm-1": 50, "speed_km_per_s": 2.7, "lifetime_ps": 5.7, "percent_of_heat": 3.3}, {"branch": 1, "at": "q = (2/7, 2/7, 0)", "equivalent_wavevectors": 12, "frequency_cm-1": 43, "speed_km_per_s": 2.9, "lifetime_ps": 7.7, "percent_of_heat": 2.9}], "heat_capacity_weighted_anharmonic_linewidth_percent_of_frequency": 6.9, "cubic_forces_at_classical_thermal_displacements_percent_of_harmonic": 19, "four_phonon_percent_of_heat_carrying_phonons_scattering": 13, "tunnelling_percent_of_conductivity": 25}, "ground_state": {"method": "r²SCAN", "program": "our DFT code", "energy_above_hull_meV_per_atom": 0, "magnetic_order_without_4f_moments": "antiferromagnetic", "kind_of_order_is_decided_in_this_method": false}, "notes_on_the_results": {"notes": ["The forces are those of the antiferromagnetic state that was calculated, at 0 K. Its spins then have less symmetry than the crystal, so the fit averages the force constants over their domains, and misses the harmonic forces by 4.4%. Heat that the spins carry is left out, and so is their scattering of phonons. That scattering would lower the lattice's part, above all where the spins are disordered. In our test at 300 K, MnF₂, MnO and MnTe, and NiO and Fe₂O₃ with a U, came out at 0.7 to 1.4 times their measured conductivities, but Cr₂O₃ at 3.4 times.", "The conductivity would be 12% higher without four-phonon scattering, and unchanged in the relaxation-time approximation.", "Our own correction for the longest sound waves, which phono3py's mesh samples poorly, gives 17% of the conductivity.", "The grains' walls are taken to scatter every phonon. The conductivity in grains includes 0.61 W/(m K) of tunnelling, which was calculated again with the walls' scattering added to the modes' widths.", "Tunnelling isn't calculated again for the mean values without four-phonon scattering and with one isotope of each element, but is held at 0.61 W/(m K).", "By the fitted force constants, the lowest optical mode at Γ is 64 cm⁻¹, with 99% of its kinetic energy on Tm; and the lowest mode of the waves that double the cell, at L, is 66 cm⁻¹, moving the atoms mostly across the wavevector, with 100% of its kinetic energy on Tm. A mode can be low because its atoms are heavy, so these shares needn't show which atom is held most loosely.", "At 600 K its phonons are strongly damped. Heat then also shifts their frequencies, which is left out, and can change the value by a third or more.", "A separate calculation of its harmonic spectrum, by frozen waves, found no imaginary mode at its own wavevectors.", "The remaining notes are on the crystal's structure and ground state.", "The magnetic order is undecided, since the states that were compared may fill their orbitals differently.", "In its magnetic order, a distortion shifts atoms by up to 0.02 Å, which is averaged out in the structure that is given.", "Without a U, the gap in r²SCAN of a compound with moments on an open d shell can be several times too narrow.", "The ground state leaves out spin–orbit coupling, which is strong on Ru, and can change or remove the moments, and with them the order and any gap."]}, "run_times": {"this_property": ["Drawing of randomly displaced supercells: 2 s on 4 vCPUs (Intel Xeon).", "Our DFT code, r²SCAN single point, 22 runs (spin-polarised): from 3.3 min (132 atoms, 16 k-points) to 16 min (220 atoms, 20 k-points) on 16 vCPUs, summing to 3.3 h.", "phono3py and FourPhonon, phonon Boltzmann transport with three-phonon scattering and randomly sampled four-phonon processes, after a fit of force constants to given forces (22 atoms, 343 three-phonon q-points): 64 s on 16 vCPUs (Intel Xeon).", "Together these used 53 vCPU-hours."]}}